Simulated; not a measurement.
{"formula": "RbSc(SeO3)2", "space_group": "P6_3mc", "property": "the gap in a hybrid whose share of exact exchange follows the crystal's screening", "method": {"name": "a dielectric-dependent hybrid, starting from the crystal as relaxed in r²SCAN", "program": "dft", "run_in": "DD-r²SCANH with spin–orbit coupling", "in_general": "DD-r²SCANH is r²SCAN with a share 1/ε∞ of exact exchange at every range. Elements beyond Ni bring spin–orbit coupling, except beside some lanthanides. Zero-point motion, narrowing wide gaps by up to 1 eV, is omitted. Allowing for both, over 39 solids (Riemelmoser et al., 2026, Nat. Commun. 17, 8323) its mean error was 0.1 eV for gaps under 4.5 eV and 0.4 above. HSE06 rivals it only below 2 eV. The DFT code gives the permittivity and the levels, and our own scripts find the band edges among them.", "caveats": ["This hybrid has no fitted number, but its authors chose r²SCAN as its base by agreement with measured band gaps, and this crystal may have been among those compared."]}, "notes": ["The DFT code calculated the crystal as relaxed in r²SCAN, with no atom moved, in the dielectric-dependent hybrid DD-r²SCANH, which here is r²SCAN with 32.0% exact exchange at every range."], "structure": {"cell": {"a": 5.622, "c": 12.263}, "sites": [["Rb", "2b", "1/3", "2/3", 0], ["Sc", "2b", "1/3", "2/3", 0.3092], ["Se", "2a", 0, 0, 0.3441], ["Se", "2b", "1/3", "2/3", 0.6527], ["O", "6c", 0.1559, 0.8441, 0.4084], ["O", "6c", 0.4904, 0.5096, 0.7119]], "relaxed_in": "r²SCAN", "starting_structure": "a measured one from the Crystallography Open Database"}, "values": {"band_gap_by_DD-r²SCANH_in_eV": 7.63, "excess_of_the_least_direct_gap_over_the_band_gap_by_DD-r²SCANH_in_eV": 0.05, "electronic_permittivity_by_r²SCAN": 3.12}, "notes_on_the_results": {"notes": ["That share is the inverse of the electronic permittivity, which by perturbation theory in r²SCAN is 3.12, the mean of the principal values 2.60, 3.38 and 3.38.", "Band gap in DD-r²SCANH, with spin–orbit coupling: 7.63 eV, indirect, from a point near k = (0.12, 0, 0) to M. The least direct gap is 7.67 eV, at Γ. Without the coupling the band gap is the same. The change that the coupling makes was found on a coarser k-mesh. Here k is in the reciprocal axes of the conventional cell."]}, "run_times": {"this_calculation": ["r²SCAN DFPT permittivity and Born charges with their ground state (20 atoms, 32 k-points, further k-points of its own for the field's response): 23 s on 16 vCPUs (Intel Xeon).", "r²SCAN-based global hybrid single point with band energies, 2 runs (20 atoms, bands at 3 k-points): 53 s (32 k-points) and 56 s (18 k-points) on 16 vCPUs (AMD EPYC).", "r²SCAN+SOC single point with band energies (20 atoms, 32 k-points, with a search for the band edges over many further k-points): 19 s on 16 vCPUs (AMD EPYC).", "r²SCAN-based global hybrid+SOC single point with band energies (20 atoms, 18 k-points, bands at 3 k-points): 2.6 min on 32 vCPUs (AMD EPYC).", "Together these used 2.1 vCPU-hours."]}}